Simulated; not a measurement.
{"formula": "AgBiOTe", "space_group": "P4/nmm", "property": "lattice thermal conductivity", "of": {"temperature_K": 600}, "method": {"name": "the phonons' Boltzmann equation with three-phonon, four-phonon and isotope scattering, and wave-like tunnelling between branches, on forces from r²SCAN", "program": "The DFT code, phono3py 4.13 and FourPhonon 1.3, with our own scripts for the force constants", "known_error": "In our tests near 300 K, some in PBEsol, crystals that were too anharmonic for this method or had imaginary modes came out at 0.3 to 4 times the measured value."}, "notes": ["The crystal is taken as perfectly ordered, and any mixing of its elements on one kind of site, as in a solid solution, would usually lower the conductivity, and greatly if their masses differ widely.", "Wavevectors q are in the reciprocal axes of the conventional cell.", "The vibrations are calculated without spin–orbit coupling, which can shift them with such heavy atoms.", "The remaining notes are on the crystal's structure and ground state.", "The ground state's two gaps alone don't show whether spin–orbit coupling has inverted the bands.", "r²SCAN puts Cu's and Ag's filled d levels too high, so such a compound's gap is typically 0.6 to 1.1 eV too narrow, and can close.", "With spin–orbit coupling a gap in r²SCAN is usually too narrow, unless the bands are inverted, so it needn't be nearer the real one than the gap without."], "caution": "Some of these results are doubtful; see the notes after them.", "values": {"conductivity_W_per_m_K": null}, "structure": {"origin_choice": 2, "cell": {"a": 4.094, "c": 10.139}, "sites": [["Ag", "2a", 0.75, 0.25, 0], ["Bi", "2c", 0.25, 0.25, 0.3823], ["O", "2b", 0.75, 0.25, 0.5], ["Te", "2c", 0.25, 0.25, 0.7968]], "relaxed_in": "r²SCAN", "starting_structure": "a calculated one, made by putting other elements into a structure from the Materials Project or the Crystallography Open Database and relaxing it with the learned potential PET-OMat"}, "ground_state": {"method": "r²SCAN", "program": "dft", "energy_above_hull_meV_per_atom": 13, "magnetic_order": "none"}, "notes_on_the_results": {"notes": ["The conductivity isn't settled, since in displacements as large as thermal motion's at 600 K the cubic forces are 31.6% of the harmonic ones, and we trust force constants of the lattice at rest only up to 30%. The fitted force constants give no imaginary phonon.", "Its phonons' widths are on average 38.4% of their frequencies, counting none as over 100%, where we trust this perturbation theory only up to 8%. Without four-phonon scattering, whose calculated rates are unsure once they are so high, the mean width would be 23.2%. The solution itself came to 0.43 W/(m K), as a mean over directions. That and the figures below may be far off, and count as no values. In our tests, crystals that were too anharmonic mostly came out at 0.4 to 0.9 times their measured conductivities, but CuI at 4 times. The force constants were fitted to the forces in 90 randomly displaced supercells, with Born charges found by perturbation theory with r²SCAN.", "By direction, the solution came to 0.52 W/(m K) in the plane of a and b, and 0.25 along c.", "The heat capacity is 1.92 MJ/(m³ K). In displacements as large as classical thermal motion's, the cubic forces are 32% of the harmonic ones. The strongest bonds set that figure, which says little of a loosely held atom. Over all the modes, most of which carry little heat, the phonons' widths are on average 38.4% of their frequencies, and would be 23.2% without four-phonon scattering. Four-phonon collisions make 42% of the scattering of those that carry the heat.", "Half of the heat is carried by phonons below 63 cm⁻¹, and nine tenths below 273, in a spectrum that reaches 444 and whose widest gap runs from 151 to 191. Half is carried by free paths of over 0.32 nm, in modes that hold 11% of the heat capacity. Half is carried by phonons that are faster than 1.5 km/s, and half by those that live longer than 0.28 ps. These medians follow whichever modes still carry the heat, so more scattering can raise them. Those figures are of the mean over directions. In the worst one, half of the heat is carried by modes that hold 0.17% of the heat capacity, and the carriers' velocities have a median component that way of 1.3 km/s, and their lifetimes a median of 1.3 ps. In the best, those are 7.3%, 1.1 km/s and 0.26 ps.", "By frequency, in steps of 50 cm⁻¹ from zero, the shares of the heat are 39, 30, 10, 0, 7, 5 and 4%, with 3% above 350. By branch, counted from the lowest at each wavevector, the first 6 carry 8, 15, 8, 9, 5 and 4%, and the other 18 together 53%.", "These are the 8 modes with the largest shares of the heat on this mesh of 1,125 wavevectors, each with its number of equivalent wavevectors, its frequency, speed and lifetime, and their joint share: branch 3 at q = (0, 0, 1/5), ×2, 23 cm⁻¹, 3.3 km/s, 3.6 ps, 2.6%; branch 2 at q = (1/15, 1/15, 1/5), ×8, 19 cm⁻¹, 1.7 km/s, 4.7 ps, 2.4%; branch 2 at q = (1/15, 0, 1/5), ×8, 16 cm⁻¹, 1.8 km/s, 3.5 ps, 2.2%; branch 2 at q = (1/15, 0, 0), ×4, 11 cm⁻¹, 1.9 km/s, 4.5 ps, 1.7%; branch 4 at q = (1/15, 1/15, 0), ×4, 28 cm⁻¹, 3.5 km/s, 1.5 ps, 1.7%; branch 1 at q = (1/15, 0, 0), ×4, 9 cm⁻¹, 1.7 km/s, 4.8 ps, 1.4%; branch 4 at q = (1/15, 0, 1/5), ×8, 27 cm⁻¹, 2.8 km/s, 0.68 ps, 1.0%; branch 2 at q = (2/15, 0, 1/5), ×8, 22 cm⁻¹, 1.5 km/s, 3.1 ps, 1.0%. The modes nearest Γ also stand for the longer waves that the mesh misses, so their shares, and those of the lowest frequencies, depend on the mesh. The four-phonon rates are sampled at random, so the lifetime and share of a mode that is scattered mostly that way can be far off.", "It would be 33% higher without four-phonon scattering, the same with one isotope of each element, and the same by relaxation times, which treat every collision as resisting the flow. Tunnelling between modes gives 66% of it, or 0.28 W/(m K), which is left out of the shares of the heat above. Our own correction for the longest sound waves, which phono3py's mesh samples poorly, gives 2% of the conductivity. In grains of 100 nm, whose walls scatter every phonon, it is 0.43 W/(m K), or 100% as much. That includes 0.28 W/(m K) of tunnelling, which was calculated again with the walls' scattering added to the modes' widths. Of the heat in those grains, tunnelling aside, half is carried below 64 cm⁻¹ and nine tenths below 275, and the lowest three branches carry 29%. With tunnelling, the conductivity within such a grain is 0.51 W/(m K) along a, 0.51 along b and 0.25 along c. Tunnelling isn't calculated again for the mean values without four-phonon scattering and with one isotope of each element, but is held at 0.28 W/(m K).", "By the fitted force constants, the lowest optical mode at Γ is 18 cm⁻¹, moving the atoms mostly perpendicular to c, with 52% of its kinetic energy on Bi and 38% on Te; and the lowest mode of the waves that double the cell, at Z, is 13 cm⁻¹, moving the atoms mostly perpendicular to c, with 98% of its kinetic energy on Bi. Under 40 cm⁻¹ the fit can be off by tens of cm⁻¹, and can hide a weak instability. A mode can be low because its atoms are heavy, so these shares needn't show which atom is held most loosely.", "At 600 K its phonons are strongly damped. Heat then also shifts their frequencies, which is left out, and can change the value by a third or more.", "A separate calculation of its harmonic spectrum, by frozen waves, found no imaginary mode at its own wavevectors."]}, "run_times": {"this_property": ["Drawing of randomly displaced supercells: 1 s on 4 vCPUs (AMD EPYC).", "r²SCAN single point, 94 runs: from 11 s (24 atoms, 36 k-points) to 67 s (40 atoms, 4×4×4 k-mesh) on 16 vCPUs, summing to 44 min.", "r²SCAN DFPT permittivity and Born charges with their ground state (8 atoms, 256 k-points, 1,280-point k-mesh for the density and further k-points of its own for the field's response): 46 s on 16 vCPUs (AMD EPYC).", "phono3py and FourPhonon, phonon Boltzmann transport with three-phonon scattering and randomly sampled four-phonon processes, after a fit of force constants to given forces (8 atoms, 1,125 three-phonon q-points): 2.1 min on 16 vCPUs (AMD EPYC).", "Together these used 12 vCPU-hours."]}}